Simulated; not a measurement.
{"formula": "Bi10Mo3O24", "space_group": "C2", "property": "vacancy", "of": {"defect": "Mo vacancy", "charge": 0}, "method": {"name": "r²SCAN supercell, relaxed in a fixed cell", "program": "dft", "known_error": "In 25 pure metals the vacancy's energy was 0.3 eV from the measured one on average and up to 1.1 eV off, and five vacancies other than O's in compounds with a gap were 0.2 to 1.1 eV too low; no alloy or metallic compound was checked, and of magnetic compounds only two oxides, whose O vacancies were 0.3 and 0.9 eV too high."}, "notes": ["Those differ slightly, which adds to the error of any difference between the runs, and can by itself fail a check.", "Only the neutral defect was calculated, though in a crystal with a gap a charged one may cost less.", "An element's sites are numbered in the order in which the structure lists them.", "The values leave out spin–orbit coupling.", "The remaining notes are on the crystal's structure and ground state.", "With spin–orbit coupling a gap in r²SCAN is usually too narrow, so it needn't be nearer the real one than the gap without."], "caution": "The crystal's structure or ground state is in some doubt; see the notes after the results.", "structure": {"cell": {"a": 23.734, "b": 5.658, "c": 8.729, "beta": 95.89}, "sites": [["Bi", "4c", 0.0367, 0.0003, 0.324], ["Bi", "4c", 0.0759, 0.5, 0.5907], ["Bi", "4c", 0.1483, 0.4789, 0.2475], ["Bi", "4c", 0.1929, 0.9182, 0.5458], ["Bi", "4c", 0.2397, 0.4764, 0.8126], ["Mo", "2a", 0, 0.5169, 0], ["Mo", "4c", 0.1265, 0.9575, 0.9251], ["O", "2b", 0, 0.2047, 0.5], ["O", "2b", 0, 0.7186, 0.5], ["O", "4c", 0.0102, 0.3472, 0.8353], ["O", "4c", 0.06, 0.6987, 0.0512], ["O", "4c", 0.0757, 0.892, 0.7666], ["O", "4c", 0.1029, 0.2669, 0.405], ["O", "4c", 0.1086, 0.1364, 0.0813], ["O", "4c", 0.1084, 0.7557, 0.4247], ["O", "4c", 0.171, 0.7153, 0.9892], ["O", "4c", 0.1757, 0.1386, 0.8372], ["O", "4c", 0.1757, 0.5725, 0.6438], ["O", "4c", 0.222, 0.7493, 0.3478], ["O", "4c", 0.2231, 0.2642, 0.313]], "relaxed_in": "r²SCAN", "starting_structure": "a calculated one from the Materials Project"}, "values": {"formation_energy_with_its_atom_put_in_its_element_eV": null, "element_as": null, "change_of_net_moment_muB": null}, "ground_state": {"method": "r²SCAN", "program": "dft", "energy_above_hull_meV_per_atom": 0, "magnetic_order": "none"}, "notes_on_the_results": {"notes": ["Its energy isn't settled. Of the 35 atoms over 5.0 Å away, it moves 3 by more than the 0.5 Å that is allowed. The largest such move is O's 0.94 Å, so the supercell may be too small for it, or the crystal unstable. In a supercell of 74 atoms that repeats every 10.4 Å, the calculation gave 10.69 eV for the vacancy on Mo1, against bcc Mo (space group Im-3m). The cell's net moment changed by 2.00 μB. A lone vacancy's energy in this crystal may be very different, so nothing here counts as a value. A learned potential (PET-OMat) gave DFT its first guess. Six further starting structures for DFT, on one of the sites, had a new bond or two between the vacancy's anions. One of those gave the lowest form. Such a starting structure might lower another site too.", "The remaining notes are on the crystal's structure and ground state.", "The ground state's band edges weren't searched for again with spin–orbit coupling, so its gap with that may be too wide.", "Without spin–orbit coupling, a wide gap in r²SCAN of an oxide of Bi is typically within about 10% of the measured edge of absorption."]}, "run_times": {"this_property": ["The learned potential PET-OMat, relaxations of a supercell with a vacancy (73 atoms, 2 defect positions): 3.1 min on 16 vCPUs (AMD EPYC).", "r²SCAN relaxation in a fixed cell, 15 runs (8 k-points): from 1.9 min (73 atoms, 15 steps) to 6.7 min (73 atoms, spin-polarised, 28 steps) on 16 vCPUs (AMD EPYC), summing to 46 min.", "r²SCAN single point, 23 runs: from 31 s (37 atoms, 36 k-points) to 2.5 min (73 atoms, 8 k-points, spin-polarised) on 16 vCPUs (AMD EPYC), summing to 25 min.", "r²SCAN single point (37 atoms, 16 k-points): 52 s on 4 vCPUs (Intel Xeon).", "r²SCAN single point, 4 runs (73 atoms, 8 k-points, spin-polarised): 2.4 to 15 min each on 16 vCPUs (AMD EPYC), summing to 32 min.", "Together these used 28 vCPU-hours.", "Its runs, timed or not, include those on the perfect crystal, but not any shared ones behind its element's energy."]}}